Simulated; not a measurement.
{"formula": "ZrPd9Sn2", "space_group": "P4/mmm", "property": "orbital make-up of the electronic states", "method": {"name": "r²SCAN, with Löwdin's projections of the states", "program": "our DFT code", "known_error": "In our tests on 61 crystals, our DFT code and VASP agreed within 0.05 eV on a centre and 1 point on a share nine times in ten, but another choice of orbitals often changes a share by 10 to 60% of itself, and typically moves a centre by 0.1 eV, or by 0.3 for an early metal's d and 0.7 for a metal's p."}, "notes": ["Our DFT code projects the states on free atoms' orbitals, made orthogonal by Löwdin's method, and our own script averages over energy, so counts and shares are approximate.", "A shell's centre is the mean energy of the middle 80% of its filled states, over all its element's atoms, and its marks are the means around their 10% and 90% points. Its count includes its share of the bonds, so a formally empty shell has one too.", "Energies are from the Fermi level, and states are counted down to −12 eV, or −17 for Zr 4d, Sn 5s and Sn 5p. A shell may have gaps between its marks, so its centre is a mean and needn't be a level. Weight in a distant band can pull a mark far out, and the centre too.", "Densities of states are of both spins, and are converged to about 5%, except beside narrow peaks and in dips. Those at the Fermi level are averaged over about 0.1 eV, so beside a steep edge they take in its tail.", "The rest of the states lies in shells that aren't named, such as most elements' outer s, or in no orbital, as between the atoms. Most metals' empty p shells aren't projected on, so their neighbours' counts and shares take in part of that weight.", "These states are calculated without spin–orbit coupling, which would split Sn 5p."], "structure": {"cell": {"a": 4.004, "c": 11.986}, "sites": [["Zr", "1a", 0, 0, 0], ["Pd", "1c", 0.5, 0.5, 0], ["Pd", "2e", 0, 0.5, 0.5], ["Pd", "2h", 0.5, 0.5, 0.3333], ["Pd", "4i", 0, 0.5, 0.1646], ["Sn", "2g", 0, 0, 0.3339]], "relaxed_in": "r²SCAN", "starting_structure": "a calculated one from the Alexandria database"}, "values": {"filled_shells": {"Zr 4d": {"electrons_per_atom": 2.8, "centre_eV": -3.27, "lower_mark_eV": -5.2, "upper_mark_eV": -1.0}, "Pd 4d": {"electrons_per_atom": 9.3, "centre_eV": -3.09, "lower_mark_eV": -4.9, "upper_mark_eV": -1.3}, "Sn 5s": {"electrons_per_atom": 1.4, "centre_eV": -7.77, "lower_mark_eV": -9.7, "upper_mark_eV": -1.3}, "Sn 5p": {"electrons_per_atom": 2.4, "centre_eV": -4.43, "lower_mark_eV": -6.0, "upper_mark_eV": -1.4}}, "states_at_the_fermi_level_per_eV_per_atom": 0.21, "mean_states_per_eV_per_atom_in_ranges_from_the_fermi_level": {"−1.5 to 0 eV": 0.72, "−0.3 to 0 eV": 0.21, "0 to 0.3 eV": 0.19, "0 to 1.5 eV": 0.42}, "shares_at_the_fermi_level_percent": {"Pd 4d": 35, "Sn 5p": 25, "Zr 4d": 11, "Sn 5s": 4, "the rest": 26}, "states_at_the_fermi_level_per_eV_per_atom_of_its_element": {"Zr 4d": 0.28, "Pd 4d": 0.097, "Sn 5s": 0.044, "Sn 5p": 0.31}}, "ground_state": {"method": "r²SCAN", "program": "our DFT code", "energy_above_hull_meV_per_atom": 0, "magnetic_order": "none"}, "notes_on_the_results": {"notes": ["Within 1.5 eV of the Fermi level the density of states, per eV and atom and averaged over about 0.1 eV, is highest (1.49) at the lower end of that range. Within 1.5 eV of the Fermi level it is lowest (0.19) at −0.25 eV."]}, "run_times": {"this_property": ["Our DFT code, r²SCAN single point with density of states (12 atoms, 243 k-points, 1,536-point k-mesh for the density of states): 25 s on 16 vCPUs (AMD EPYC)."]}}